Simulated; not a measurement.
{"formula": "K5V3F14", "space_group": "Cccm", "property": "orbital make-up of the electronic states", "method": {"name": "r²SCAN+U (U = 1 eV on V), with Löwdin's projections of the states", "program": "our DFT code", "known_error": "In our tests on eleven compounds of Cr to Ni, VASP's U, which acts on other orbitals than our DFT code's, gave the d states 1 to 9 points more of the valence edge, in one made the lowest empty state another band's, and moved the d states' centre up by up to 0.4 eV and the anion's p down by up to 0.6 in the five where those were compared, while another choice of orbitals often changes a share by 10 to 60% of itself."}, "notes": ["Our DFT code projects the states on free atoms' orbitals, made orthogonal by Löwdin's method, and our own script averages over energy, so counts and shares are approximate.", "A shell's centre is the mean energy of the middle 80% of its filled states, over all its element's atoms, and its marks are the means around their 10% and 90% points. Its count includes its share of the bonds, so a formally empty shell has one too.", "What a shell has below the lowest energy that is counted, as in the 2s bands of N, O and F, is left out, so its count can be short.", "Energies are from the valence-band top, and states are counted down to −12 eV, or −17 for K 3p. A shell may have gaps between its marks, so its centre is a mean and needn't be a level. Weight in a distant band can pull a mark far out, and the centre too.", "The U lowers the filled states of the shell that it acts on and raises the empty ones, so these figures depend on its size.", "The shares of the highest filled and the lowest empty state are means over any states that are degenerate with them. Those within 0.3 eV can differ, since a flatter band nearby can outweigh that state.", "The rest of the states lies in shells that aren't named, such as most elements' outer s, or in no orbital, as between the atoms. Most metals' empty p shells aren't projected on, so their neighbours' counts and shares take in part of that weight.", "The remaining notes are on the crystal's structure and ground state.", "The crystal's structure is within 0.1 Å of space group P4/mnc.", "In our tests on five chlorides and bromides, the gap in r²SCAN with a U was up to 1.5 eV too narrow. We have tested no fluoride, whose gap may be several eV too narrow.", "r²SCAN+U can choose the wrong magnetic order, or give one to a crystal that really has none.", "With a U, an order of the d orbitals can distort a crystal far more than it really does."], "caution": "The crystal's structure or ground state is in some doubt; see the notes after the results.", "values": {"filled_shells": {"K 3p": {"electrons_per_atom": 6.0, "centre_eV": -12.63, "lower_mark_eV": -12.9, "upper_mark_eV": -12.5}, "V 3d": {"electrons_per_atom": 2.9, "centre_eV": -2.44, "lower_mark_eV": -5.9, "upper_mark_eV": 0.0}, "F 2p": {"electrons_per_atom": 5.7, "centre_eV": -4.69, "lower_mark_eV": -5.9, "upper_mark_eV": -3.8}}, "shares_within_0.3_eV_of_the_valence_band_top_percent": {"V 3d": 81, "F 2p": 17, "the rest": 2}, "shares_within_0.3_eV_of_the_conduction_band_bottom_percent": {"V 3d": 87, "F 2p": 12, "the rest": 2}, "shares_of_the_highest_filled_state_percent": {"V 3d": 81, "F 2p": 17, "the rest": 2}, "shares_of_the_lowest_empty_state_percent": {"V 3d": 88, "F 2p": 11, "the rest": 2}}, "structure": {"cell": {"a": 10.7, "b": 10.734, "c": 11.714}, "sites": [["K", "4e", 0.25, 0.25, 0], ["K", "8g", 0.2117, 0, 0.25], ["K", "8h", 0, 0.2869, 0.25], ["V", "4c", 0, 0, 0], ["V", "4d", 0, 0.5, 0], ["V", "4f", 0.25, 0.75, 0], ["F", "8k", 0.25, 0.25, 0.3354], ["F", "8l", 0.0882, 0.6675, 0], ["F", "8l", 0.1682, 0.9168, 0], ["F", "16m", 0.0622, 0.1117, 0.1142], ["F", "16m", 0.1103, 0.4363, 0.114]], "relaxed_in": "r²SCAN+U (U = 1 eV on V)", "starting_structure": "a calculated one from the Materials Project"}, "ground_state": {"method": "r²SCAN+U", "program": "our DFT code", "energy_above_hull_meV_per_atom": 0, "magnetic_order": "antiferromagnetic", "kind_of_order_is_decided_in_this_method": false}, "notes_on_the_results": {"notes": ["The highest energy at which K 3p holds most of the states is −12.44 eV, and the next band begins 5.30 eV above that.", "The remaining notes are on the crystal's structure and ground state.", "The crystal's relaxation began in space group P4/mnc with 44 atoms in the primitive cell, and didn't keep that symmetry.", "The magnetic order is undecided, since the lowest states are too close to rank with confidence.", "The electrons with a U may settle in several states, and this is the lowest that a search found in this cell."]}, "run_times": {"this_property": ["Our DFT code, r²SCAN+U single point with density of states (44 atoms, 48 k-points, 320-point k-mesh for the density of states, spin-polarised): 7.1 min on 16 vCPUs (Intel Xeon)."]}}